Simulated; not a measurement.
{"series": "Responses to fields and strains: Fluorite oxides with 4 Al on cation sites, 2 Ce on cation sites and 2 anion vacancies, in a cell of 32 formula units, stress-free", "what_changes": "the host", "about": "These values are gathered from the members' own records, and the series may have further members that aren't given here. A pair of members is compared in the methods that have both. The methods disagree on it if two put it in opposite orders, each by more than any stated margin, and it's otherwise too close to tell if one is within that margin. Signs are counted likewise. A percentage is null where the mean size is within the margin. Agreement between methods doesn't show that they're right.", "quantities": [{"quantity": "the polar phase's mean static permittivity", "methods_and_checks": ["DFT, for one domain at 0 K, from structures that the learned potential PET-MAD proposed. Each functional has its own relaxations. Against measurements, the static permittivity of stress-free cells in r²SCAN+rVV10 had errors of −31 to +145% (8 values) in HfO2 and its alloys and −11 to +27% (6 values) in ZrO2 and its alloys."], "members": [{"member": "Hf0.5Zr0.5O2", "note": "In r²SCAN and HSE06 the polar cell lies 25 to 30% of the way from the pure phase to the tetragonal phase, so its piezoelectric constants can be far from an undistorted one's.", "r²SCAN+rVV10": 26.7, "r²SCAN": 28.3, "PBEsol": 28.3, "LDA": 27.0, "HSE06": 28.3}, {"member": "HfO2", "note": "In HSE06 the polar cell lies 25% of the way from the pure phase to the tetragonal phase, so its piezoelectric constants can be far from an undistorted one's. In r²SCAN the polar cell would deform if it were wholly free, so its permittivity is only that of a held cell.", "r²SCAN+rVV10": 24.6, "PBEsol": 26.3, "LDA": 24.5, "HSE06": 25.8}]}, {"quantity": "the polar phase's e33, in C/m²", "methods_and_checks": ["DFT, for one domain at 0 K, from structures that the learned potential PET-MAD proposed. Each functional has its own relaxations. Signs are for an axis along the polarisation, as counted from the fluorite structure. This quantity wasn't checked against measurements in HfO2 or ZrO2."], "members": [{"member": "Hf0.5Zr0.5O2", "note": "In r²SCAN and HSE06 the polar cell lies 25 to 30% of the way from the pure phase to the tetragonal phase, so its piezoelectric constants can be far from an undistorted one's.", "r²SCAN": -1.97, "PBEsol": -2.09, "LDA": -2.16, "HSE06": -2.5}, {"member": "HfO2", "note": "In HSE06 the polar cell lies 25% of the way from the pure phase to the tetragonal phase, so its piezoelectric constants can be far from an undistorted one's. In r²SCAN the polar cell would deform if it were wholly free.", "PBEsol": -2.34, "LDA": -2.39, "HSE06": -2.74}]}, {"quantity": "the polar phase's d33 with its plane clamped, in pm/V", "methods_and_checks": ["DFT, for one domain at 0 K, from structures that the learned potential PET-MAD proposed. Each functional has its own relaxations. Signs are for an axis along the polarisation, as counted from the fluorite structure. This quantity wasn't checked against measurements in HfO2 or ZrO2."], "members": [{"member": "Hf0.5Zr0.5O2", "note": "In r²SCAN and HSE06 the polar cell lies 25 to 30% of the way from the pure phase to the tetragonal phase, so its piezoelectric constants can be far from an undistorted one's. The polar phase's softest strain has a modulus of 50 GPa in r²SCAN+rVV10, 40 GPa in r²SCAN, 44 GPa in PBEsol, 56 GPa in LDA and 31 GPa in HSE06, so the constants d that involve it are uncertain.", "r²SCAN": -6.02, "PBEsol": -6.31, "HSE06": -8.75}, {"member": "HfO2", "note": "In HSE06 the polar cell lies 25% of the way from the pure phase to the tetragonal phase, so its piezoelectric constants can be far from an undistorted one's. In r²SCAN the polar cell would deform if it were wholly free. The polar phase's softest strain has a modulus of 29 GPa in r²SCAN+rVV10, 19 GPa in PBEsol, 38 GPa in LDA and 30 GPa in HSE06, so the constants d that involve it are uncertain.", "PBEsol": -7.7, "LDA": -7.06, "HSE06": -8.52}]}, {"quantity": "the tetragonal phase's mean static permittivity", "methods_and_checks": ["DFT, for one domain at 0 K, from structures that the learned potential PET-MAD proposed. Each functional has its own relaxations. Against measurements, the static permittivity of stress-free cells in r²SCAN+rVV10 had errors of −31 to +145% (8 values) in HfO2 and its alloys and −11 to +27% (6 values) in ZrO2 and its alloys."], "members": [{"member": "Hf0.5Zr0.5O2", "note": "In every method the tetragonal cell has distorted with the cell's own period, and only 36 to 56% of the Hf and Zr that could have eight bonds keep them. That can halve its permittivity.", "r²SCAN+rVV10": 26.4, "r²SCAN": 26.9, "PBEsol": 28.5, "LDA": 27.7, "HSE06": 26.0}, {"member": "HfO2", "note": "In every method the tetragonal cell has distorted with the cell's own period, and only 41% of the Hf and Zr that could have eight bonds keep them. That can halve its permittivity.", "r²SCAN+rVV10": 26.7, "r²SCAN": 28.8, "PBEsol": 27.3, "LDA": 25.5, "HSE06": 25.2}], "agreement": {"margin": 0.3, "all methods": {"on_each_member's_sign": {"agree": 2, "disagree": 0}, "on_each_pair's_order": {"agree": 0, "disagree": 1}}, "r²SCAN against r²SCAN+rVV10": {"on_each_member's_sign": {"agree": 2, "disagree": 0}, "on_each_pair's_order": {"agree": 0, "disagree": 0, "too_close_to_tell": 1}, "mean_difference": 1.3, "mean_absolute_difference_as_percent_of_the_mean_size": 4.9, "mean_absolute_difference_in_changes_between_members_as_percent_of_their_mean_size": 533.3}, "PBEsol against r²SCAN+rVV10": {"on_each_member's_sign": {"agree": 2, "disagree": 0}, "on_each_pair's_order": {"agree": 0, "disagree": 0, "too_close_to_tell": 1}, "mean_difference": 1.35, "mean_absolute_difference_as_percent_of_the_mean_size": 5.1, "mean_absolute_difference_in_changes_between_members_as_percent_of_their_mean_size": 500.0}, "LDA against r²SCAN+rVV10": {"on_each_member's_sign": {"agree": 2, "disagree": 0}, "on_each_pair's_order": {"agree": 0, "disagree": 0, "too_close_to_tell": 1}, "mean_difference": 0.05, "mean_absolute_difference_as_percent_of_the_mean_size": 4.7, "mean_absolute_difference_in_changes_between_members_as_percent_of_their_mean_size": 833.3}, "HSE06 against r²SCAN+rVV10": {"on_each_member's_sign": {"agree": 2, "disagree": 0}, "on_each_pair's_order": {"agree": 0, "disagree": 0, "too_close_to_tell": 1}, "mean_difference": -0.95, "mean_absolute_difference_as_percent_of_the_mean_size": 3.6, "mean_absolute_difference_in_changes_between_members_as_percent_of_their_mean_size": 366.7}}}, {"quantity": "the monoclinic phase's mean static permittivity", "methods_and_checks": ["DFT, for one domain at 0 K, from structures that the learned potential PET-MAD proposed. Each functional has its own relaxations. Against measurements, the static permittivity of stress-free cells in r²SCAN+rVV10 had errors of −31 to +145% (8 values) in HfO2 and its alloys and −11 to +27% (6 values) in ZrO2 and its alloys."], "members": [{"member": "Hf0.5Zr0.5O2", "r²SCAN+rVV10": 19.3, "r²SCAN": 19.6, "PBEsol": 20.4, "LDA": 19.5, "HSE06": 19.0}, {"member": "HfO2", "r²SCAN+rVV10": 18.2, "r²SCAN": 18.6, "PBEsol": 19.3, "LDA": 18.6, "HSE06": 18.0}], "agreement": {"margin": 0.2, "all methods": {"on_each_member's_sign": {"agree": 2, "disagree": 0}, "on_each_pair's_order": {"agree": 1, "disagree": 0}}, "r²SCAN against r²SCAN+rVV10": {"on_each_member's_sign": {"agree": 2, "disagree": 0}, "on_each_pair's_order": {"agree": 1, "disagree": 0}, "mean_difference": 0.35, "mean_absolute_difference_as_percent_of_the_mean_size": 1.9, "mean_absolute_difference_in_changes_between_members_as_percent_of_their_mean_size": 9.1}, "PBEsol against r²SCAN+rVV10": {"on_each_member's_sign": {"agree": 2, "disagree": 0}, "on_each_pair's_order": {"agree": 1, "disagree": 0}, "mean_difference": 1.1, "mean_absolute_difference_as_percent_of_the_mean_size": 5.9, "mean_absolute_difference_in_changes_between_members_as_percent_of_their_mean_size": 0.0}, "LDA against r²SCAN+rVV10": {"on_each_member's_sign": {"agree": 2, "disagree": 0}, "on_each_pair's_order": {"agree": 1, "disagree": 0}, "mean_difference": 0.3, "mean_absolute_difference_as_percent_of_the_mean_size": 1.6, "mean_absolute_difference_in_changes_between_members_as_percent_of_their_mean_size": 18.2}, "HSE06 against r²SCAN+rVV10": {"on_each_member's_sign": {"agree": 2, "disagree": 0}, "on_each_pair's_order": {"agree": 1, "disagree": 0}, "mean_difference": -0.25, "mean_absolute_difference_as_percent_of_the_mean_size": 1.3, "mean_absolute_difference_in_changes_between_members_as_percent_of_their_mean_size": 9.1}}}]}